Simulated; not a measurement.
{"title": "The resistivity that dilute B adds to TiSi", "method": "Plane-wave PAW DFT in our DFT code, at 570 eV with a Fermi–Dirac smearing of 0.1 eV. In a small cell of 64 sites, r²SCAN relaxed each defect from one or more shaken starts with no symmetry, and the lowest end was searched for lower electronic and magnetic states in each functional but LAK, which is run without spin, and only where r²SCAN finds no moment. A moment that gains under 0.01 eV is dropped. That form, and up to two within 0.2 eV of it, were then relaxed with their symmetry held in a large cell of 192 sites at the crystal's own lattice, which chose between them. The resistivity is that of a lone defect in the infinite metal, to all orders in the large cell's self-consistent potential (on 3×3×3 k-points), and is averaged over its equivalent sites and orientations. One at.% is one defect for each 100 of the crystal's atoms. At the Ti site, a separate search in that small cell began with the guest in holes beside the empty site, or in the place of an unlike neighbour that had moved onto it. A few of its lowest new ends were further starts, and were ranked in the large cell too. One is taken if it's lower by about 0.02 eV or more. At the Ti site, a lower form of another sort, with the guest well off that site or a host atom off its own, is given separately, as a pair. Its gain is from the final runs, while the energies of the next lowest ends are the relaxations', so the two can differ. PBEsol, RPBE and LAK take the same structure, scaled to their own volume of the crystal. It's the cold, dilute limit, with no phonons, clusters or Kondo effect, and with no spin–orbit coupling unless that is named.", "our tests": "In our r²SCAN tests on about ten symmetric defects in six good metals, a denser mesh or a smearing of 0.04 eV changed the resistivity by at most 2%, and a cell of half the size by at most 4% (or 5% for one very weak scatterer). On 28 impurities' places, about twice as many fresh starts of the same kinds found nothing lower by more than about 0.01 eV, but other kinds of start often did. The functionals' spread is no bound on the error. Every guest between the sites also had a separate search, which began with it in a host atom's place. That found a lower form for about one in twelve, all in compounds, and their records give that form or tell of it. About half of all the guests between the sites also had a wider search in VASP, which led to a form lower than ours for about 4% of them, so some of the rest probably have one too. Where H, B, C, N, O, F, P, S, Cl or Ar stands for a host atom, it was also searched from farther off that site. That found a lower form or pair at about one site in five, as their records say. Other guests had that search only in a few roomy hosts. About 600 of the searched sites also had a wider search in VASP, which led to a still lower form or pair at about 4% of them, so some of the rest probably have one too.", "lab check": "This method passed its lab check on elemental metals. The main method differed from the measured residual resistivities of 67 solutes and vacancies, in 12 elemental metals, by 30% on average, where our limit for passing is 35%. The 6 vacancies were off by a factor of 1.6 on average (5 too high), and the 12 solutes in cobalt by a factor of 1.6 on average (11 too low). The worst was a magnetic solute, too low by a factor of 4.9 in r²SCAN, but within a quarter in three other functionals. The main method differed from 6 less certain values, among them Ru's only two, by a factor of 2.3 on average. We found no measurement for Rh, Ir or a compound.", "host": {"formula": "TiSi", "structure": "FeB type", "space group": "Pnma (62)", "a, b and c in r²SCAN, Å": [6.508, 3.631, 4.991]}, "defects": [{"defect": "B between the sites", "the added resistivity in the dilute limit, in µΩ·cm per at.%, as a mean over directions": {"r²SCAN": 28.6, "PBEsol": 29.7, "RPBE": 29.5, "LAK": 29.5}, "the methods' range, as % of their mean": 4, "that resistivity along each axis, in r²SCAN": {"a": 30.1, "b": 32.7, "c": 23.0}, "that resistivity from the small cell, in r²SCAN": {"relaxed": 30.8}, "the relaxed defect, in r²SCAN": {"nearest atoms' distances from it, Å (and those of their sites in the perfect crystal)": ["1 Si at 1.98 (1.96)", "1 Si at 1.99 (1.96)", "2 Ti at 2.08 (1.84)", "1 Ti at 2.34 (2.39)", "1 Ti at 2.37 (2.43)"], "largest move of a host atom, Å": 0.24, "swelling of the crystal at a fixed number of sites, Å³, from the stress": 7.0, "Bader charge, e": -2.07, "host atoms' median Bader charges, e": {"Ti": 1.26, "Si": -1.26}}, "search": {"starts": 7, "of which ended in this form": 5, "next lowest ends, in r²SCAN": [{"eV higher, in the large cell": 0.17, "nearest atoms": {"Ti": 4, "Si": 2}, "shortest distance, Å": 2.06}]}, "doubts": ["Some of these results are doubtful; see the notes after them."], "notes_on_the_results": {"doubts": ["Defects add very much in this crystal, as they do in semimetals. The value is only the slope at vanishing concentration, with the pure, cold crystal's Fermi level. A whole at.% would shift and blur the bands, and may add far less, as it may at room temperature."]}}, {"defect": "B bound to a vacancy on the Ti site", "the added resistivity in the dilute limit, in µΩ·cm per at.%, as a mean over directions": {"r²SCAN": 58.2, "PBEsol": 56.3, "RPBE": 58.0, "LAK": 59.4}, "the methods' range, as % of their mean": 5, "that resistivity along each axis, in r²SCAN": {"a": 62.7, "b": 56.3, "c": 55.7}, "that resistivity from the small cell, in r²SCAN": {"relaxed": 58.8, "with the host's atoms left on their sites": 62.7}, "the relaxed defect, in r²SCAN": {"nearest atoms' distances from it, Å (and those of their sites in the perfect crystal)": ["1 Si at 2.13 (2.27)", "2 Si at 2.18 (2.29)", "2 Ti at 2.22 (2.20)", "1 Ti at 2.27 (2.23)"], "largest move of a host atom, Å": 0.19, "distance from the site's middle, Å": 1.6, "swelling of the crystal at a fixed number of sites, Å³, from the stress": -1.5, "Bader charge, e": -1.49, "host atoms' median Bader charges, e": {"Ti": 1.26, "Si": -1.26}}, "search": {"starts": 7, "of which ended in this form": 2, "next lowest ends, in r²SCAN": [{"eV higher, in the large cell": 0.21, "nearest atoms": {"Si": 3, "Ti": 3}, "shortest distance, Å": 2.06}, {"eV higher, in the small cell": 0.36, "nearest atoms": {"Si": 4, "Ti": 3}, "shortest distance, Å": 2.18}, {"eV higher, in the small cell": 0.75, "nearest atoms": {"Si": 4, "Ti": 3}, "shortest distance, Å": 2.09}]}, "doubts": ["Some of these results are doubtful; see the notes after them."], "notes_on_the_results": {"doubts": ["Defects add very much in this crystal, as they do in semimetals. The value is only the slope at vanishing concentration, with the pure, cold crystal's Fermi level. A whole at.% would shift and blur the bands, and may add far less, as it may at room temperature.", "In r²SCAN it's only metastable, since the same atoms are 0.21 eV lower as a pair: B near the Ti site, with its atom gone and one or more others displaced."]}}, {"defect": "B on the Si site", "the added resistivity in the dilute limit, in µΩ·cm per at.%, as a mean over directions": {"r²SCAN": 6.49, "PBEsol": 6.24, "RPBE": 6.26, "LAK": 6.49}, "the methods' range, as % of their mean": 4, "that resistivity along each axis, in r²SCAN": {"a": 6.47, "b": 6.68, "c": 6.32}, "that resistivity from the small cell, in r²SCAN": {"relaxed": 7.47, "with the host's atoms left on their sites": 8.1}, "the relaxed defect, in r²SCAN": {"nearest atoms' distances from it, Å (and those of their sites in the perfect crystal)": ["2 Si at 2.19 (2.32)", "2 Ti at 2.49 (2.60)", "2 Ti at 2.51 (2.60)", "1 Ti at 2.54 (2.67)", "1 Ti at 2.63 (2.63)", "1 Ti at 2.67 (2.67)"], "largest move of a host atom, Å": 0.14, "distance from the site's middle, Å": 0.11, "swelling of the crystal at a fixed number of sites, Å³, from the stress": -8.6, "Bader charge, e": -1.56, "host atoms' median Bader charges, e": {"Ti": 1.26, "Si": -1.26}}, "search": {"starts": 7, "of which ended in this form": 7}, "doubts": ["Some of these results are doubtful; see the notes after them."], "notes_on_the_results": {"doubts": ["Defects add very much in this crystal, as they do in semimetals. The value is only the slope at vanishing concentration, with the pure, cold crystal's Fermi level. A whole at.% would shift and blur the bands, and may add far less, as it may at room temperature.", "In LAK the program warns that the defect's disturbance fills the supercell."]}}], "lower pairs": [{"defect": "B near the Ti site, with its atom gone and one or more others displaced", "the added resistivity in the dilute limit, in µΩ·cm per at.%, as a mean over directions": {"r²SCAN": 68.8, "PBEsol": 69.1, "RPBE": 76.8, "LAK": 71.6}, "the methods' range, as % of their mean": 11, "its energy less that of B bound to a vacancy on the Ti site, which has the same atoms, eV": {"r²SCAN": -0.21, "PBEsol": -0.43, "RPBE": -0.31}, "that resistivity along each axis, in r²SCAN": {"a": 71.3, "b": 66.0, "c": 69.0}, "that resistivity from the small cell, in r²SCAN": {"relaxed": 68.6}, "the relaxed defect, in r²SCAN": {"nearest atoms' distances from it, Å (and those of their sites in the perfect crystal)": ["1 Si at 2.02 (0.39)", "2 Si at 2.11 (2.16)", "1 Ti at 2.44 (2.44)", "1 Ti at 2.48 (2.46)"], "largest move of a host atom, Å": 1.63, "distance from the site's middle, Å": 2.95, "its distance from the nearest site, which is Si's, Å": 0.39, "host atoms that moved over 1 Å": ["Si by 1.63 Å, to 0.94 Å from the nearest site, which is Ti's"], "swelling of the crystal at a fixed number of sites, Å³, from the stress": -5.8, "Bader charge, e": -1.91, "host atoms' median Bader charges, e": {"Ti": 1.26, "Si": -1.26}}, "search": {"starts": 8, "of which ended in this form": 1, "next lowest ends, in r²SCAN": [{"eV higher, in the large cell": 0.23, "nearest atoms": {"Si": 3, "Ti": 3}, "shortest distance, Å": 2.13}]}, "doubts": ["Some of these results are doubtful; see the notes after them."], "notes_on_the_results": {"doubts": ["Defects add very much in this crystal, as they do in semimetals. The value is only the slope at vanishing concentration, with the pure, cold crystal's Fermi level. A whole at.% would shift and blur the bands, and may add far less, as it may at room temperature.", "A host atom has moved 1.63 Å from its site, so the method is less reliable for it."]}}], "where it sits": {"about": "Each place's energy over the lowest one's, in eV, with any host atom that it replaces returned to the crystal. Vibrations are left out, and this doesn't say how much dissolves. Those of the lower pairs that have a displaced host atom are left out of all this, and can be the lowest near a bound. The energies depend on the host's chemical potentials, and are given at the two outer bounds, where one of its own point defects costs nothing. A compound that forms a second phase first can stop an eV or more short of either. A functional is left out if those defects lack it, or if in it they would form by themselves. A place that is lowest at both bounds is lowest at any composition, and otherwise these don't settle it.", "at the bound that is rich in Ti": {"between the sites": {"r²SCAN": 2.99, "PBEsol": 2.91, "RPBE": 2.77}, "bound to a vacancy on the Ti site": {"r²SCAN": 6.09, "PBEsol": 6.01, "RPBE": 5.67}, "on the Si site": {"r²SCAN": 0.0, "PBEsol": 0.0, "RPBE": 0.0}}, "at the bound that is rich in Si": {"between the sites": {"r²SCAN": 0.41, "PBEsol": 0.24, "RPBE": 0.3}, "bound to a vacancy on the Ti site": {"r²SCAN": 0.0, "PBEsol": 0.0, "RPBE": 0.0}, "on the Si site": {"r²SCAN": 0.93, "PBEsol": 0.66, "RPBE": 0.72}}, "halfway between those": {"between the sites": {"r²SCAN": 1.24, "PBEsol": 1.25, "RPBE": 1.17}, "bound to a vacancy on the Ti site": {"r²SCAN": 2.58, "PBEsol": 2.68, "RPBE": 2.47}, "on the Si site": {"r²SCAN": 0.0, "PBEsol": 0.0, "RPBE": 0.0}}}, "series": ["The resistivity of B between the sites in conductors for wiring (those whose own defects typically add over 60 µΩ·cm per at.%)", "The resistivity of foreign atoms between the sites of TiSi", "The resistivity of B in place of an atom in conductors for wiring (those whose own defects typically add over 60 µΩ·cm per at.%)", "The resistivity of foreign atoms on the Ti site of TiSi", "The resistivity of foreign atoms on the Si site of TiSi", "The resistivity of B paired with a vacancy or a displaced atom in conductors for wiring (those whose own defects typically add over 60 µΩ·cm per at.%)"], "structures, in r²SCAN": {"crystal": {"primitive vectors, Å": [[0.0, 3.6313, 0.0], [0.0, 0.0, 4.9906], [6.5078, 0.0, 0.0]], "atoms, Å": ["Ti 4.3989 0.9078 1.8552", "Ti 2.1089 2.7234 3.1354", "Ti 5.3628 2.7234 4.3505", "Ti 1.145 0.9078 0.6401", "Si 3.5399 0.9078 4.2686", "Si 2.9679 2.7234 0.722", "Si 6.2218 2.7234 1.7733", "Si 0.286 0.9078 3.2173"], "supercell, in primitive vectors": [[-3, 2, 0], [3, 2, 0], [0, -2, -2]]}, "B between the sites": {"place in the crystal, Å": [5.463, 0.908, -0.33], "nearest atoms, from there": ["B 0 0 0", "Si -1.945 0 -0.395", "Si 1.345 0 -1.462", "Ti -0.1 -2.06 -0.301", "Ti -0.1 2.06 -0.301", "Ti 2.144 0 0.951", "Ti -1.041 0 2.134", "Si 0.772 1.856 2.127", "Si 0.772 -1.856 2.127", "Ti -1.038 0 -2.763", "Si -2.518 1.86 1.057", "Si -2.518 -1.86 1.057", "Si 0.76 -1.854 -2.883", "Si 0.76 1.854 -2.883", "Si 1.324 0 3.532", "Ti 3.162 -1.824 -1.53", "Ti 3.162 1.824 -1.53", "Ti -3.353 -1.829 -1.517", "Ti -3.353 1.829 -1.517", "Si 1.389 -3.692 -1.477", "Si 1.389 3.692 -1.477", "Si -1.993 -3.693 -0.395", "Si -1.993 3.693 -0.395", "Ti 2.195 -3.653 0.965", "Ti 2.195 3.653 0.965", "Ti -1.073 3.652 2.184", "Ti -1.073 -3.652 2.184"]}, "B bound to a vacancy on the Ti site": {"place in the crystal, Å": [4.399, 0.908, 1.855], "nearest atoms, from there": ["B -1.577 0 0.26", "Si -0.784 0 2.237", "Si -1.303 1.731 -1.042", "Si -1.303 -1.731 -1.042", "Si 1.718 1.774 -0.071", "Si 1.718 -1.774 -0.071", "Si 2.337 0 1.363", "Si -0.8 0 -2.592", "Ti -2.335 1.818 1.292", "Ti -2.335 -1.818 1.292", "Ti 0.966 -1.845 -2.508", "Ti 0.966 1.845 -2.508", "Ti 0.988 1.84 2.527", "Ti 0.988 -1.84 2.527", "Ti 3.257 0 -1.204", "Ti -3.292 0 -1.227", "Ti 0.01 3.674 -0.01", "Ti 0.01 -3.674 -0.01", "Si 2.389 0 -3.613", "Si -4.18 0 1.374", "Si -0.856 3.63 2.403", "Si -0.856 -3.63 2.403", "Si -1.42 -1.783 3.817", "Si -1.42 1.783 3.817", "Si -0.872 -3.633 -2.564", "Si -0.872 3.633 -2.564"]}, "B on the Si site": {"place in the crystal, Å": [3.54, 0.908, 4.269], "nearest atoms, from there": ["B -0.041 0 0.104", "Si -0.544 -1.714 1.371", "Si -0.544 1.714 1.371", "Ti 0.802 0 -2.288", "Ti 1.762 1.722 0.071", "Ti 1.762 -1.722 0.071", "Ti -1.396 1.728 -1.108", "Ti -1.396 -1.728 -1.108", "Ti 0.871 0 2.566", "Ti -2.406 0 1.349", "Si 3.267 0 -1.047", "Si -3.276 0 -1.052", "Si -0.005 3.598 0.002", "Si -0.005 -3.598 0.002", "Si -0.568 1.809 -3.534", "Si -0.568 -1.809 -3.534", "Si 2.663 1.798 -2.494", "Si 2.663 -1.798 -2.494", "Si 2.683 -1.809 2.48", "Si 2.683 1.809 2.48", "Ti 4.122 0 1.362", "Ti -2.395 0 -3.622", "Ti 0.853 3.618 -2.409", "Ti 0.853 -3.618 -2.409", "Ti -1.418 -1.806 3.826", "Ti -1.418 1.806 3.826"]}, "B near the Ti site, with its atom gone and one or more others displaced": {"place of the site that lost its atom, Å": [4.399, 0.908, 1.855], "nearest atoms, from there": ["Si -0.385 0 0.855", "Si -1.306 1.769 -1.071", "Si -1.306 -1.769 -1.071", "Si 1.739 1.78 -0.11", "Si 1.739 -1.78 -0.11", "Si -0.822 0 -2.572", "Si 2.387 0 1.338", "B -1.011 0 2.774", "Ti 0.868 1.717 2.469", "Ti 0.868 -1.717 2.469", "Ti -2.26 1.733 1.332", "Ti -2.26 -1.733 1.332", "Ti 0.969 -1.849 -2.529", "Ti 0.969 1.849 -2.529", "Ti -3.235 0 -1.203", "Ti 3.266 0 -1.215", "Ti 0.007 3.683 -0.009", "Ti 0.007 -3.683 -0.009", "Si 2.392 0 -3.622", "Si -4.145 0 1.373", "Si -0.865 3.607 2.412", "Si -0.865 -3.607 2.412", "Si -1.435 -1.764 3.851", "Si -1.435 1.764 3.851", "Si 2.359 -3.594 1.345", "Si 2.359 3.594 1.345", "Ti -0.019 0 5.004", "Ti -3.269 0 3.792"]}}, "run_times": ["r²SCAN relaxation of the perfect crystal in our DFT code (8 atoms): 20 s on 8 vCPUs (AMD EPYC).", "r²SCAN relaxations from several starts, without symmetry, in our DFT code, 4 runs (64 to 65 atoms): 422 to 4,604 s each on 16 vCPUs (AMD EPYC, AMD EPYC 9755, Intel Xeon).", "r²SCAN relaxation in our DFT code, 5 runs (192 to 193 atoms): 380 to 665 s each on 16 vCPUs (AMD EPYC, Intel Xeon 6975P-C).", "r²SCAN search for lower electronic states in our DFT code, 4 runs (64 to 65 atoms): 505 to 677 s each on 16 vCPUs (AMD EPYC, Intel Xeon 6975P-C).", "PBEsol stresses of the perfect crystal, for its volume, in our DFT code (8 atoms): 35 s on 8 vCPUs (AMD EPYC).", "PBEsol search for lower electronic states in our DFT code, 4 runs (64 to 65 atoms): 149 to 363 s each on 16 vCPUs (AMD EPYC, Intel Xeon 6975P-C).", "RPBE stresses of the perfect crystal, for its volume, in our DFT code (8 atoms): 35 s on 8 vCPUs (AMD EPYC).", "RPBE search for lower electronic states in our DFT code, 4 runs (64 to 65 atoms): 300 to 606 s each on 16 vCPUs (AMD EPYC, Intel Xeon, Intel Xeon 6975P-C).", "r²SCAN residual resistivity in our DFT code, 10 runs (64 to 193 atoms): 231 to 1,209 s each on 16 vCPUs (AMD EPYC, AMD EPYC 9755, Intel Xeon, Intel Xeon 6975P-C, Intel Xeon Platinum 8488C).", "PBEsol residual resistivity in our DFT code, 4 runs (192 to 193 atoms): 341 to 591 s each on 16 vCPUs (AMD EPYC, Intel Xeon 6975P-C).", "RPBE residual resistivity in our DFT code, 4 runs (192 to 193 atoms): 326 to 1,029 s each on 16 vCPUs (AMD EPYC, Intel Xeon, Intel Xeon Platinum 8488C).", "LAK stresses of the perfect crystal, for its volume, in our DFT code (8 atoms): 43 s on 8 vCPUs (AMD EPYC).", "LAK residual resistivity in our DFT code, 4 runs (192 to 193 atoms): 351 to 755 s each on 16 vCPUs (AMD EPYC, AMD EPYC 9R45, Intel Xeon).", "r²SCAN single point on the perfect supercell in our DFT code, 2 runs (64 to 192 atoms): 17 to 35 s each on 16 vCPUs (AMD EPYC).", "PBEsol single point on the perfect supercell in our DFT code (192 atoms): 50 s on 16 vCPUs (AMD EPYC).", "RPBE single point on the perfect supercell in our DFT code (192 atoms): 30 s on 16 vCPUs (AMD EPYC).", "r²SCAN stresses of the perfect crystal, for its volume, in our DFT code (8 atoms): 40 s on 8 vCPUs (AMD EPYC).", "r²SCAN relaxation in our DFT code, in which at least one calculation stopped for want of memory: 816 s on 16 vCPUs (Intel Xeon 6975P-C).", "r²SCAN relaxation in our DFT code (192 atoms): 21 s on one H100."]}